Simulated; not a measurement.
{"formula": "Cs2TiTe2S", "space_group": "C2/m", "property": "relaxed structure and formation energy", "method": {"name": "r²SCAN+rVV10", "program": "dft"}, "notes": ["A learned potential took the relaxation's first steps, and DFT finished it. No distortion of lower symmetry was looked for, except any that an order of spins or orbitals brings, so the crystal may be unstable against one.", "The values with spin–orbit coupling rest on a further run, with no atom moved. All the others leave it out.", "The hull is built from a list of measured and predicted phases of these elements, in the same method. Most of those were relaxed by a learned potential and then loosely by DFT, which in a few left the potential's cell as it was.", "In our tests the cohesive energies of 22 transition metals missed by 0.4 eV per atom on average, and a compound carries its elements' errors in proportion.", "A label such as Cs1 counts that element's sites, in the structure's order.", "The formation energy is relative to bcc Cs, ω-Ti (lower in r²SCAN+rVV10 than its usual form), trigonal Te and orthorhombic S₈.", "Our list of phases has no other structure of this formula, so none was compared.", "Without spin–orbit coupling, a narrow gap in r²SCAN+rVV10 of a compound of Sb, Te, Hg or Tl can be too wide as well as too narrow.", "With spin–orbit coupling a gap in r²SCAN+rVV10 is usually too narrow, so it needn't be nearer the real one than the gap without."], "values": {"formation_energy_eV_per_atom": -1.304, "energy_above_hull_meV_per_atom": 40, "cohesive_energy_eV_per_atom": 3.73, "band_gap_eV": 1.04, "gap_is_direct": false, "least_direct_gap_eV": 1.06, "density_g_per_cm3": 3.93, "volume_Å3_per_atom": 42.28, "magnetic_order": "none", "formation_energy_with_spin_orbit_eV_per_atom": -1.302, "band_gap_with_spin_orbit_eV": 0.94, "least_direct_gap_with_spin_orbit_eV": 0.96, "dimensions_of_bonding": 3, "is_polar": false, "nearest_neighbours_Å": {"Ti–S": 2.32, "Ti–Te": 2.55, "Cs–S": 3.74, "Cs–Te": 3.75}, "neighbours": {"Cs1": "2 S at 3.74 Å and 5 Te at 3.75 to 3.86 Å [distorted CsS₂Te₅ pentagonal bipyramid]", "Cs2": "5 Te (2 at 3.86, 2 at 3.88 and 1 at 3.89 Å) and 2 S at 4.19 Å [2 more S at 4.85 Å]", "Ti": "2 S at 2.32 Å, 2 Te at 2.55 and 2.56 Å and 1 Ti at 3.13 Å [TiS₂Te₂ tetrahedron, angles 95 to 112°]", "Te1": "1 Ti at 2.56 Å and 5 Cs at 3.75 to 3.88 Å", "Te2": "1 Ti at 2.55 Å and 5 Cs (1 at 3.84, 3 at 3.86 and 1 at 3.89 Å)", "S": "2 Ti at 2.32 Å (85° apart) and 4 Cs (2 at 3.74 and 2 at 4.19 Å)"}, "lowest_mixture_of_other_formulas": [{"formula": "Cs2TiTe3", "space_group": "Cmcm", "share_of_atoms": 0.5, "formation_energy_eV_per_atom": -1.151, "structure_is_by_analogy": true}, {"formula": "Cs2TiTeS2", "space_group": "Cmcm", "share_of_atoms": 0.5, "formation_energy_eV_per_atom": -1.538, "structure_is_by_analogy": true}], "energy_above_that_mixture_meV_per_atom": 40}, "structure": {"cell": {"a": 15.128, "b": 7.638, "c": 10.854, "beta": 125.99}, "sites": [["Cs", "4i", 0.082, 0, 0.337], ["Cs", "4i", 0.2906, 0, 0.1736], ["Ti", "4i", 0.3944, 0, 0.8321], ["Te", "4i", 0.1994, 0, 0.7581], ["Te", "4i", 0.3955, 0, 0.5979], ["S", "4g", 0, 0.2749, 0]], "relaxed_in": "r²SCAN+rVV10", "before_relaxation": {"source": "a guess, made by putting other elements into another crystal's structure, and relaxing or resizing it with learned potentials", "space_group": "C2/m", "cell": {"a": 15.705, "b": 7.727, "c": 11.063, "beta": 127.47}, "sites": [["Cs", "4i", 0.0775, 0, 0.3386], ["Cs", "4i", 0.2939, 0, 0.1804], ["Ti", "4i", 0.3929, 0, 0.8327], ["Te", "4i", 0.2044, 0, 0.7645], ["Te", "4i", 0.3882, 0, 0.5974], ["S", "4g", 0, 0.2786, 0]]}}, "notes_on_the_results": {"notes": ["Through its 2 Te and 2 S, Ti shares an edge with 1 Ti. That count leaves out Cs.", "No lower state came from starting with parallel or opposed spins.", "The band gap is indirect, from a point near k = (1, 0.21, 0) to Γ. The least direct gap lies at Γ. Here k is in the reciprocal axes of the conventional cell."], "on_the_method": {"known_error": "On compounds with a large volume per atom in our tests, it missed measured formation enthalpies by 0.06 eV per atom and volumes by 1.7% on average. Its competing phases and elements may have used any of our builds. Put on one zero, their energies agreed within 0.13 meV per atom in nine of ten, but about one magnetic run in fifty ended in another state."}}, "run_times": {"relaxation_and_ground_state": ["The learned potential PET-MAD, first guess at the structure, which DFT may not use (12 atoms): 12 s on 4 vCPUs (AMD EPYC).", "r²SCAN+rVV10 single point, 4 runs (12 atoms): from 14 s (16 k-points, light settings) to 21 s (18 k-points, spin-polarised) on 4 vCPUs (Intel Xeon), summing to 69 s.", "r²SCAN+rVV10 relaxation, 2 runs (12 atoms): 11 s (96 k-points, 2 steps) and 29 s (18 k-points, 7 steps) on 16 vCPUs (Intel Xeon).", "r²SCAN+rVV10 single point with band energies, 3 runs (12 atoms, 24 k-points): from 8 s (bands at 17 k-points) to 21 s (bands at 47 k-points) on 16 vCPUs (Intel Xeon), summing to 49 s.", "r²SCAN+rVV10+SOC single point with band energies, 2 runs (12 atoms, 16 k-points): 22 s (bands at 11 k-points) and 37 s (with a search for the band edges over many further k-points) on 16 vCPUs (Intel Xeon).", "Together these used 45 vCPU-minutes."]}}